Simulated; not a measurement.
{"formula": "Fe6Ga5", "space_group": "C2/m", "property": "surface energy and work function", "of": {"face": "(1 1 -1)", "terminations": ["half a plane of Ga, with Fe at 0.09 Å, Ga at 0.55 Å, Fe at 0.71 Å, Ga at 0.87 Å, Fe at 1.32 Å, 2 Ga at 1.44 Å and Fe at 1.76 Å beneath it as cut", "half a plane of Ga, with Fe at 0.30 Å, Fe at 0.76 Å, Fe at 0.96 Å, Fe at 1.18 Å, 2 Ga at 1.69 Å, Fe at 1.83 Å, 2 Ga at 1.98 Å, Fe at 2.49 Å, Fe at 2.71 Å, Fe at 2.91 Å, Fe at 3.37 Å, 2 Ga at 3.69 Å and Fe at 3.81 Å beneath it as cut"]}, "method": {"name": "r²SCAN on a slab", "program": "dft", "known_error": "In our r²SCAN tests on four faces of Fe and Ni, work functions were 0.25 to 1.0 eV too low, and Fe's mean surface energy matched measurement; other magnets' are untested."}, "notes": ["Those differ slightly, which adds to the error of any difference between the runs, and can by itself fail a check.", "The slab was started in the crystal's magnetic order, and no other was tried at the face.", "The surface stress is rough: in our test on one face of a metal, it went from 0.8 to 1.9 N/m with the mesh and the thickness.", "The moments are sizes, for each element's outermost atoms, however deep those lie. Each is within a sphere whose radius is about 0.4 of its atom's shortest bond, so a change in that bond at the face changes the value by that alone.", "The cut leaves half of one plane on each side, and a face that ends in a whole plane can have very different values.", "The slab's two sides differ, so its energy and stress are their means, and any pair of numbers is in the order of the terminations.", "The slab is bare and stoichiometric. A learned potential (PET-OMat) chose its cut and starting positions, from which r²SCAN relaxed it, with its middle held. A reconstruction may have been missed, and no other thickness was tried.", "The remaining notes are on the crystal's structure and ground state.", "r²SCAN puts the magnetic metals Cr, Fe and Co too low in energy beside many of their compounds, so one that has been made can seem unstable, most of all where that element is among its competing phases.", "r²SCAN can give a metal moments that are too large, or that the real one lacks, and can choose the wrong order."], "values": {"mean_surface_energy_J_per_m2": 1.71, "work_function_eV": [4.15, 4.4], "mean_tensile_surface_stress_averaged_over_directions_N_per_m": 0.9, "outer_atoms_move_out_from_slab_middle_A": [{"Ga": -0.2}, {"Ga": -0.14}], "moment_within_spheres_of_topmost_atoms_μB": [{"Fe": 2.87}, {"Fe": 2.87}], "their_moment_within_spheres_in_the_crystal_μB": [{"Fe": 2.74}, {"Fe": 2.67}]}, "structure": {"cell": {"a": 10.052, "b": 7.88, "c": 7.648, "beta": 107.08}, "sites": [["Fe", "4e", 0.25, 0.25, 0], ["Fe", "4g", 0, 0.207, 0], ["Fe", "4i", 0.1082, 0, 0.8112], ["Fe", "4i", 0.3678, 0, 0.4944], ["Fe", "8j", 0.2236, 0.2753, 0.3298], ["Ga", "4i", 0.1183, 0, 0.4726], ["Ga", "4i", 0.1878, 0, 0.1613], ["Ga", "4i", 0.3745, 0, 0.9055], ["Ga", "8j", 0.0387, 0.3026, 0.7049]], "relaxed_in": "r²SCAN", "starting_structure": "a calculated one from the Materials Project", "slab": {"atoms": 44, "thickness_A": 10.4, "surface_cell": {"a": 6.39, "b": 8.76, "gamma": 91.6}}}, "ground_state": {"method": "r²SCAN", "program": "dft", "energy_above_hull_meV_per_atom": 11, "magnetic_order": "ferromagnetic"}, "notes_on_the_results": {"notes": ["The cut breaks 30.4 Fe–Ga (2.49 to 2.77 Å), 17.9 Fe–Fe (2.54 to 2.89 Å) and 16.1 Ga–Ga (2.53 to 3.25 Å) bonds per nm², for the two new faces together.", "Another cut of this face gives 1.74 J/m², as the mean of its two sides.", "Another cut of this face gives 1.83 J/m²."]}, "run_times": {"this_property": ["The learned potential PET-OMat, first guess at the structure, which DFT may not use (22 atoms): 8 s on 4 vCPUs (AMD EPYC).", "The learned potential PET-OMat, screening and relaxations of candidate slabs, 4 runs (at most 96 atoms): from 1.9 min (1 face) to 5.4 min (12 faces) on 16 vCPUs, summing to 12 min.", "r²SCAN relaxation in a fixed cell, 6 runs (spin-polarised, cell with vacuum): from 3.1 min (44 atoms, 36 k-points, 6 steps) to 10 min (88 atoms, 18 k-points, 8 steps) on 16 vCPUs (AMD EPYC), summing to 36 min.", "r²SCAN single point, 9 runs (spin-polarised): from 1.8 min (22 atoms, 9×9×9 k-mesh) to 8.8 min (88 atoms, 40 k-points, cell with vacuum) on 16 vCPUs (AMD EPYC), summing to 46 min.", "r²SCAN single point, 3 runs (spin-polarised): from 7.0 min (44 atoms, 440 k-points) to 14 min (88 atoms, 40 k-points, cell with vacuum) on 32 vCPUs, summing to 29 min.", "r²SCAN relaxation in a fixed cell, unfinished (88 atoms, 20 k-points, spin-polarised, cell with vacuum): 5.1 h on 16 vCPUs (AMD EPYC).", "r²SCAN relaxation in a fixed cell (88 atoms, 15 k-points, spin-polarised, cell with vacuum, 5 steps): 4.8 h on 16 vCPUs (AMD EPYC).", "Together these used 199 vCPU-hours.", "These runs were for 8 cuts of its faces together."]}}